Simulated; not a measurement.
{"formula": "BaLaMnNbO6", "space_group": "P1", "property": "electronic permittivity and Born charges", "method": {"name": "HSE06 perturbation theory, with the ions held, on the structure from r²SCAN+U (U = 1.7 eV on Mn), in its magnetic order", "program": "dft", "known_error": "In our tests of HSE06 on 15 magnetic insulators, beside four in which it gave no value or didn't finish, the electronic permittivity was typically 6% from the measured one, and no crystal's mean error was much over 10%, except in two compounds of Eu, whose values were 20 and 51% too high."}, "notes": ["The indices and the reflectance, at normal incidence, hold well below the gap and above the vibrations, and the polarisability is by Clausius and Mossotti's relation. A single permittivity is a mean over directions, and the single index and the reflectance follow from the mean electronic permittivity. The principal indices are listed lowest first, and the birefringence is their spread.", "Tensors have x along a and y in the plane of a and b, and a Born tensor is that of the atom at its site's listed position, with a row for each direction of the field. An element's sites are numbered in the structure's order.", "The structure's stability wasn't tested in HSE06.", "The remaining notes are on the crystal's structure and ground state.", "In our tests on oxides of divalent Mn or Ni, the gap in r²SCAN with a U was mostly too narrow, by up to 1.8 eV.", "r²SCAN+U can choose the wrong magnetic order, or give one to a crystal that really has none."], "caution": "The crystal's structure or ground state is in some doubt; see the notes after the results.", "values": {"electronic_permittivity": 4.57, "refractive_index": 2.14, "principal_refractive_indices": [2.124, 2.136, 2.156], "birefringence": 0.032, "reflectance_below_the_gap": 0.132, "electronic_polarisability_Å3_per_formula_unit": 17.8, "electronic_permittivity_tensor": [[4.64, 0.02, 0.02], [0.02, 4.56, -0.01], [0.02, -0.01, 4.52]], "born_charges_e": [{"site": "Ba", "mean": 2.74, "tensor": [[2.7, 0.09, 0.08], [0.18, 2.8, 0.05], [0.11, 0.1, 2.7]]}, {"site": "La", "mean": 4.24, "tensor": [[4.51, -0.02, 0.13], [0.32, 4.19, -0.17], [0.14, 0.14, 4.02]]}, {"site": "Mn", "mean": 2.8, "tensor": [[2.72, 0.16, 0], [-0.13, 2.83, 0.19], [0.01, -0.07, 2.85]]}, {"site": "Nb", "mean": 6.41, "tensor": [[6.65, 0.12, -0.07], [-0.3, 6.36, 0.03], [-0.13, -0.29, 6.23]]}, {"site": "O1", "mean": -2.68, "tensor": [[-3.31, -0.74, -0.55], [-0.6, -2.21, -0.25], [-0.59, -0.22, -2.51]]}, {"site": "O2", "mean": -2.7, "tensor": [[-2.51, -0.39, 0.14], [-0.32, -2.92, 0.85], [0.18, 0.95, -2.68]]}, {"site": "O3", "mean": -2.71, "tensor": [[-1.88, -0.16, 0.04], [-0.14, -2.87, 0.97], [0.04, 0.92, -3.38]]}, {"site": "O4", "mean": -2.68, "tensor": [[-3.05, 0.76, 0.47], [0.81, -2.58, -0.59], [0.5, -0.57, -2.4]]}, {"site": "O5", "mean": -2.74, "tensor": [[-2.56, 0.45, 0.61], [0.43, -3.28, -0.76], [0.59, -0.7, -2.39]]}, {"site": "O6", "mean": -2.68, "tensor": [[-3.28, -0.27, -0.86], [-0.24, -2.33, -0.31], [-0.86, -0.26, -2.44]]}]}, "structure": {"cell": {"a": 5.767, "b": 5.76, "c": 5.759, "alpha": 90.42, "beta": 119.45, "gamma": 119.49}, "sites": [["Ba", "1a", 0, 0, 0], ["La", "1a", 0.0035, 0.5163, 0.4869], ["Mn", "1a", 0.5026, 0.2529, 0.75], ["Nb", "1a", 0.5025, 0.7498, 0.2528], ["O", "1a", 0.0226, 0.5321, 0.0577], ["O", "1a", 0.4651, 0.5467, 0.5311], ["O", "1a", 0.4629, 0.9168, 0.95], ["O", "1a", 0.4957, 0.4598, 0.0626], ["O", "1a", 0.5923, 0.0866, 0.4827], ["O", "1a", 0.984, 0.9446, 0.4821]], "relaxed_in": "r²SCAN+U (U = 1.7 eV on Mn)", "starting_structure": "a calculated one from the Alexandria database"}, "ground_state": {"method": "r²SCAN+U", "program": "dft", "energy_above_hull_meV_per_atom": 21, "magnetic_order": "antiferromagnetic"}, "notes_on_the_results": {"notes": ["The remaining notes are on the crystal's structure and ground state.", "In rougher runs, whose k-points may differ, another magnetic order lies only 1.7 meV per Mn above the one that is given, and has a gap in r²SCAN+U that is about 0.4 eV narrower."]}, "run_times": {"this_property": ["HSE06 single point (20 atoms, 18 k-points, spin-polarised): 1.9 min on 16 vCPUs (Intel Xeon).", "HSE06 DFPT permittivity and Born charges with their ground state (20 atoms, 18 k-points, further k-points of its own for the field's response, spin-polarised): 13 min on 32 vCPUs (Intel Xeon).", "Together these used 7.4 vCPU-hours."]}}